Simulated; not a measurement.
{"formula": "Sc3CrB7", "space_group": "Cmcm", "property": "electric field gradients and quadrupole couplings", "method": {"name": "r²SCAN", "program": "dft", "known_error": "In our tests on 74 crystals, none a known magnet or with a U, 83 quadrupole couplings lay typically 10% from the measured ones, but small ones can be far off, and in four salts with nearly degenerate d orbitals Fe's Mössbauer splittings were mostly 1.6 to 3 times too large."}, "notes": ["The gradients are for atoms at rest. Vzz is the tensor's principal value of largest size. A coupling is the size of eQVzz/h, for the isotope's tabulated quadrupole moment Q (Stone, IAEA, INDC(NDS)-0833, 2021). A site's number counts its element's sites in the structure's order.", "The gradients are those of the magnetic state, whose order, uneven filling of the orbitals or slight distortion can give a site a gradient or an asymmetry that the structure's symmetry forbids. Where it makes a site's atoms differ, the largest is given. An NQR line leaves out the hyperfine field of that order, which would split it.", "The remaining notes are on the crystal's structure and ground state.", "r²SCAN puts the magnetic metals Cr, Fe and Co too low in energy beside many of their compounds, so one that has been made can seem unstable, most of all where that element is among its competing phases.", "r²SCAN can give a metal moments that are too large, or that the real one lacks, and can choose the wrong order."], "caution": "Some of these results are doubtful; see the notes after them.", "structure": {"cell": {"a": 3.275, "b": 14.91, "c": 8.987}, "sites": [["Sc", "4c", 0, 0.2438, 0.25], ["Sc", "8f", 0, 0.1063, 0.5566], ["Cr", "4c", 0, 0.0509, 0.25], ["B", "4c", 0, 0.4479, 0.25], ["B", "8f", 0, 0.2721, 0.5331], ["B", "8f", 0, 0.368, 0.6501], ["B", "8f", 0, 0.4825, 0.5939]], "relaxed_in": "r²SCAN", "starting_structure": "a calculated one from the Alexandria database"}, "values": {"sites": {"Sc1": {"Vzz_1e21_V_per_m2": 1.14, "asymmetry": 0.06, "isotope": "45Sc", "quadrupole_coupling_size_MHz": 6.08, "highest_NQR_line_MHz": 1.3}, "Sc2": {"Vzz_1e21_V_per_m2": -1.11, "asymmetry": 0.57, "isotope": "45Sc", "quadrupole_coupling_size_MHz": 5.9, "highest_NQR_line_MHz": 1.22}, "Cr": {"Vzz_1e21_V_per_m2": 1.2, "asymmetry": 0.75, "isotope": "53Cr", "quadrupole_coupling_size_MHz": 4.35, "highest_NQR_line_MHz": 2.37}, "B1": {"Vzz_1e21_V_per_m2": 0.34, "asymmetry": 0.45, "Vzz_axis": "along a", "isotope": "11B", "quadrupole_coupling_size_MHz": 0.333, "highest_NQR_line_MHz": 0.172}, "B2": {"Vzz_1e21_V_per_m2": -0.37, "asymmetry": 0.23, "Vzz_axis": "towards a neighbouring B", "isotope": "11B", "quadrupole_coupling_size_MHz": 0.361, "highest_NQR_line_MHz": 0.182}, "B3": {"Vzz_1e21_V_per_m2": -0.47, "asymmetry": 0.12, "Vzz_axis": "towards a neighbouring B", "isotope": "11B", "quadrupole_coupling_size_MHz": 0.46, "highest_NQR_line_MHz": 0.231}, "B4": {"Vzz_1e21_V_per_m2": -0.42, "asymmetry": 0.13, "Vzz_axis": "towards a neighbouring B", "isotope": "11B", "quadrupole_coupling_size_MHz": 0.413, "highest_NQR_line_MHz": 0.207}}}, "ground_state": {"method": "r²SCAN", "program": "dft", "energy_above_hull_meV_per_atom": 4, "magnetic_order": "antiferromagnetic"}, "notes_on_the_results": {"notes": ["By Löwdin's projections, B2's p orbital along the axis of Vzz holds 0.88 electrons, and the two across it 0.90 each on average; B3's p orbital along the axis of Vzz holds 0.88 electrons, and the two across it 0.88 each on average; B4's p orbital along the axis of Vzz holds 0.88 electrons, and the two across it 0.89 each on average. These counts move charge from anions to cations, so they compare only between sites with like neighbours, and to about 0.03 electron. In our tests an imbalance of under 0.2 electron followed the gradient poorly.", "At Sc1, Sc2 and Cr, a coarser mesh of k-points may change the gradient by up to a quarter, or by 0.04 × 10²¹ V/m² where it is small."]}, "run_times": {"this_property": ["r²SCAN single point with electric field gradients, 2 runs (44 atoms, spin-polarised): 58 s (120 k-points) and 73 s (240 k-points) on 16 vCPUs (AMD EPYC).", "r²SCAN single point (44 atoms, 384 k-points, spin-polarised): 2.7 min on 16 vCPUs (AMD EPYC).", "Together these used 78 vCPU-minutes."]}}